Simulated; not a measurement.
{"formula": "Cs3NpBr6", "space_group": "P2_1/c", "property": "orbital make-up of the electronic states", "method": {"name": "r²SCAN+U (U = 1 eV on Np), with Löwdin's projections of the states", "program": "dft", "known_error": "We haven't tested it with a U on an f shell, and without a U another choice of orbitals often changes a share by 10 to 60% of itself, and typically moves a centre by 0.1 eV, or by 0.3 for an early metal's d and 0.7 for a metal's p."}, "notes": ["The DFT code projects the states on free atoms' orbitals, made orthogonal by Löwdin's method, and our own script averages over energy, so counts and shares are approximate.", "A shell's centre is the mean energy of the middle 80% of its filled states, over all its element's atoms, and its marks are the means around their 10% and 90% points. Its count includes its share of the bonds, so a formally empty shell has one too.", "Energies are from the valence-band top, and states are counted down to −12 eV, or −17 for Cs 5p, Np 6d and Br 4p. A shell may have gaps between its marks, so its centre is a mean and needn't be a level. Weight in a distant band can pull a mark far out, and the centre too.", "The U lowers the filled states of the shell that it acts on and raises the empty ones, so these figures depend on its size.", "In reality the 5f states of Np are much changed by spin–orbit coupling and by correlation, which are left out, so their figures are only a rough guide.", "The shares of the highest filled and the lowest empty state are means over any states that are degenerate with them. Those within 0.3 eV can differ, since a flatter band nearby can outweigh that state.", "The rest of the states lies in shells that aren't named, such as most elements' outer s, or in no orbital, as between the atoms. Most metals' empty p shells aren't projected on, so their neighbours' counts and shares take in part of that weight.", "The empty d shell of Cs isn't projected on, so the other atoms' shares take in part of that weight.", "The d shell of Np is wide enough to take in part of the neighbours' states, so its weight in the filled states can be too high.", "These states are calculated without spin–orbit coupling, which would split Br 4p and Cs 5p.", "The remaining notes are on the crystal's structure and ground state.", "The ground state's moments on neptunium are the spins alone, without the orbital moments that spin–orbit coupling brings. The real moments on neptunium, and their order, may be quite different, or they may vanish.", "With spin–orbit coupling a gap in r²SCAN+U is usually too narrow, so it needn't be nearer the real one than the gap without.", "r²SCAN+U can choose the wrong magnetic order, or give one to a crystal that really has none."], "caution": "The crystal's structure or ground state is in some doubt; see the notes after the results.", "values": {"filled_shells": {"Cs 5p": {"electrons_per_atom": 6.0, "centre_eV": -7.99, "lower_mark_eV": -8.1, "upper_mark_eV": -7.9}, "Np 6d": {"electrons_per_atom": 1.7, "centre_eV": null, "lower_mark_eV": null, "upper_mark_eV": -2.5}, "Np 5f": {"electrons_per_atom": 4.2, "centre_eV": -0.31, "lower_mark_eV": -1.9, "upper_mark_eV": 0.0}, "Br 4p": {"electrons_per_atom": 5.6, "centre_eV": -2.28, "lower_mark_eV": -3.0, "upper_mark_eV": -1.7}}, "shares_within_0.3_eV_of_the_valence_band_top_percent": {"Np 5f": 88, "Br 4p": 11, "the rest": 1}, "shares_within_0.3_eV_of_the_conduction_band_bottom_percent": {"Np 5f": 96, "Br 4p": 3, "the rest": 2}, "shares_of_the_highest_filled_state_percent": {"Np 5f": 84, "Br 4p": 15, "the rest": 1}, "shares_of_the_lowest_empty_state_percent": {"Np 5f": 97, "Br 4p": 1, "the rest": 2}, "other_spins_edge_below_the_valence_band_top_eV": 1.59, "other_spins_edge_above_the_conduction_band_bottom_eV": 0.73, "top_and_bottom_have_opposite_spins": false}, "structure": {"cell": {"a": 8.369, "b": 9.11, "c": 14.85, "beta": 125.93}, "sites": [["Cs", "2a", 0, 0, 0], ["Cs", "4e", 0.2778, 0.0765, 0.7469], ["Np", "2d", 0.5, 0, 0.5], ["Br", "4e", 0.1527, 0.0546, 0.2756], ["Br", "4e", 0.271, 0.6724, 0.052], ["Br", "4e", 0.4093, 0.2306, 0.0691]], "relaxed_in": "r²SCAN+U (U = 1 eV on Np)", "starting_structure": "a calculated one from the Alexandria database"}, "ground_state": {"method": "r²SCAN+U", "program": "dft", "energy_above_hull_meV_per_atom": 20, "magnetic_order": "ferromagnetic", "kind_of_order_is_decided_in_this_method": false}, "notes_on_the_results": {"notes": ["Part of Np 6d lies far down, among the s bands, which pull its lower mark down to −14.5 eV, and can pull its centre too, which comes out at −4.34 eV, so neither is given as a value.", "The highest energy at which Cs 5p holds most of the states is −7.90 eV, and the next band begins 4.35 eV above that.", "The remaining notes are on the crystal's structure and ground state.", "The crystal lies 20 meV per atom above another structure of this formula, one built by analogy with a form of Cs₃LaBr₆, in space group P2_1/c too but with its atoms arranged differently.", "The magnetic order is undecided, since the lowest states are too close to rank with confidence. The spins lie 8.4 Å or more apart and hardly couple, so they would be paramagnetic at all but the lowest temperatures.", "The electrons with a U may settle in several states, and this is the lowest that a search found in this cell."]}, "run_times": {"this_property": ["r²SCAN+U single point with density of states (20 atoms, 3×3×3 k-mesh, 210-point k-mesh for the density of states, spin-polarised): 2.1 min on 16 vCPUs (AMD EPYC)."]}}